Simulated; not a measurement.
{"material": "amorphous SiO₂/largely crystalline HfO₂ with an oxide layer of 50% Ca and 50% Nb, at 3.6×10¹⁴ cations/cm²", "family": "thinner and thicker dipole layers between amorphous silica and largely crystalline hafnia", "design": {"dopant": "Ca", "codopant": "Nb", "share": 50, "cations": 4}, "added_cations_1e14_per_cm2": {"Ca": 1.81, "Nb": 1.81}, "method": "Learned potentials made this structure. NEP89 quenched the two films, and PET-MAD relaxed them, and then, with every mass set to 25 u, melted the middle of the stack at 5000 K, held it at 3200 K for 4.5 ps, cooled it to 1400 K in 9 ps and then to 100 K, and relaxed it. r²SCAN at 500 eV (PAW, Γ point, dipole correction) then relaxed it for up to 12 steps, towards 0.12 eV/Å. Atoms tagged 0 stayed where the potentials put them, and those tagged 2 moved as one body. The undoped stacks' and crystalline oxides' values were calculated beforehand in the DFT code, with the same PAW files. A threshold shift is the vacuum step of a blank, which is the same stack with a layer of HfO₂, less this stack's. The blank's layer has as many cations as this one. What HSE06 adds to the blank is taken from a blank with eight. No cell was tested for whether bonds still join the silica to the hafnia.", "check_against_measurements": "At this dose the method failed its check. With La, Al and Y, mean shifts from the blank were 0.165 V off, where predicting no shift gives 0.166, though the three came out in the measured order. From the stack with no layer, which wasn't the check's zero, they were 0.05 V off. The measured values were interpolated or scaled from other doses, and the other elements and quantities are unchecked at this one. No measured shift was compared for Ca. No measured shift was compared for Nb.", "limits": "There is no silicon channel, gate metal or fixed charge, and the layer was put at the interface by hand. The potentials have no explicit long-range electrostatics. PET-MAD's energies favour large dipoles more than r²SCAN's do, so it probably exaggerates differences between layers. The slab's free faces can set its gap. The melt's height is fixed by an assumed volume for each oxide, which the added thickness mostly repeats.", "note": "This is one small glass. Its step scatters from glass to glass by 0.6 to 1.2 V, depending on the layer, so only the mean of many is a prediction. A state's shares are as the DFT code divides it among the atoms, and another division would give other shares.", "zero_of_the_shifts": "The blank only adds HfO₂ to HfO₂, which should shift nothing, yet its vacuum step lies 0.21 ± 0.05 V from that of the stack with no layer, for an unknown cause. So the zero of these shifts is unsure by about that much, and those from the blank were mostly more negative than the measured ones.", "threshold_shift_of_all_cells_V": {"mean": -0.224, "standard_error": 0.067, "cells": 128, "mean_from_the_stack_with_no_layer": -0.011}, "r2SCAN": {"vacuum_step_hafnia_less_silica_eV": -0.402, "slab_gap_eV": 3.226, "highest_filled_state_shares": {"O": 0.95, "Si": 0.0, "Hf": 0.05, "Ca": 0.0, "Nb": 0.0}, "lowest_empty_state_shares": {"O": 0.31, "Si": 0.01, "Hf": 0.06, "Ca": 0.0, "Nb": 0.61}, "threshold_shift_V": -0.283, "largest_force_left_eV_per_angstrom": 0.069, "dopants": {"Ca": {"effective_coordination_number": 4.65, "oxygen_bond_angstrom": 2.345, "share_of_its_oxygens_on_Si": 0.2, "share_of_its_oxygens_on_Hf": 0.9}, "Nb": {"effective_coordination_number": 4.35, "oxygen_bond_angstrom": 1.906, "share_of_its_oxygens_on_Si": 0.2, "share_of_its_oxygens_on_Hf": 0.8}}, "Si_O_Si_bridges": 44, "oxygens_on_one_Si": 8, "O_O_bonds": 0}, "structure_from_the_learned_potentials": {"cell_angstrom": [10.5, 10.5, 28.0], "elements": "O O O Si O Si Si Si O O O O O O Si O Si Si O O O O O O Si O Si O O Si Si Si O Si O O O Si Si O O O O O O O O Si O O O Si O Si O O O O O O Si O Si O Si O Si O Si O Si O O O O O O O Hf O O O O O O Hf Hf Hf O Hf O Hf O O Hf O O O O O O O O O O Hf O O Hf O O O O Hf O Hf Hf O O O O Hf O Hf O O Hf O O O Hf Hf O O Hf Hf Hf Hf O Hf Hf O O Hf O Ca O Ca O Nb O Nb O O O", "tags": "10100011111111100111100011000101010111110011101110101110000000100111000011211211212212221111122212121121122211221111222221211221111121222221222111111111111", "positions_angstrom": [[6.056, 7.883, 11.587], [4.009, 0.845, 5.844], [10.497, 1.09, 15.502], [4.506, 9.771, 5.959], [3.148, 3.468, 6.311], [2.521, 4.906, 6.908], [3.615, 5.027, 9.888], [8.425, 3.045, 9.15], [9.014, 9.916, 14.288], [10.359, 6.304, 11.303], [10.31, 1.532, 12.668], [1.748, 6.148, 13.306], [2.316, 5.396, 10.781], [8.714, 7.723, 12.717], [4.939, 1.436, 12.228], [4.399, 2.02, 8.204], [7.486, 9.611, 6.15], [5.272, 2.595, 9.474], [5.174, 10.327, 12.463], [1.115, 2.123, 10.535], [0.541, 8.481, 14.025], [7.993, 0.663, 6.009], [10.472, 0.589, 6.393], [8.596, 8.468, 5.736], [5.153, 9.183, 11.331], [7.707, 6.34, 10.564], [9.773, 7.464, 6.292], [3.448, 8.718, 5.248], [9.188, 4.302, 8.421], [2.225, 1.107, 11.055], [3.411, 1.947, 6.906], [8.99, 7.159, 11.234], [0.634, 7.739, 5.402], [10.4, 2.658, 11.534], [2.069, 1.305, 7.564], [2.832, 0.104, 9.903], [3.65, 8.518, 11.25], [9.372, 8.326, 14.088], [1.14, 5.493, 11.923], [6.772, 3.179, 9.069], [2.666, 6.396, 6.2], [0.243, 10.16, 8.789], [9.277, 8.425, 10.24], [4.094, 3.515, 10.104], [0.482, 4.031, 12.164], [9.349, 5.873, 6.219], [5.682, 9.786, 9.91], [2.34, 9.236, 10.692], [1.383, 8.205, 9.935], [8.902, 1.745, 8.287], [5.664, 1.745, 10.813], [9.834, 4.478, 6.932], [4.946, 5.736, 10.516], [6.451, 2.479, 14.81], [9.041, 2.903, 10.654], [1.863, 9.152, 7.088], [10.144, 7.732, 7.868], [6.03, 9.548, 5.377], [9.42, 3.087, 6.127], [0.948, 4.583, 7.081], [9.185, 1.55, 6.687], [3.348, 5.159, 8.265], [6.136, 6.795, 10.364], [7.209, 9.273, 7.713], [2.166, 7.961, 5.973], [5.437, 2.212, 13.541], [10.472, 8.611, 9.179], [8.004, 2.42, 14.432], [1.078, 0.036, 7.449], [4.611, 9.432, 7.556], [5.838, 8.989, 8.511], [5.655, 7.423, 8.899], [6.368, 1.24, 15.902], [8.114, 1.182, 18.208], [1.579, 4.251, 22.7], [3.232, 3.18, 15.76], [0.27, 7.649, 19.083], [4.018, 0.742, 22.75], [9.398, 7.835, 17.246], [5.666, 4.32, 19.048], [1.614, 2.504, 20.743], [0.302, 4.342, 19.143], [1.578, 0.75, 22.696], [6.831, 7.745, 22.701], [8.006, 7.782, 18.764], [5.456, 4.245, 21.227], [0.207, 4.247, 21.225], [8.124, 5.994, 22.325], [0.597, 3.984, 14.889], [9.737, 2.618, 18.487], [0.89, 6.494, 16.588], [4.507, 4.369, 16.901], [8.091, 3.826, 18.87], [4.021, 4.244, 22.751], [5.455, 0.743, 21.228], [9.268, 0.746, 22.752], [0.399, 9.22, 17.003], [1.616, 9.495, 20.742], [8.171, 9.511, 16.914], [9.271, 4.246, 22.75], [2.233, 1.017, 14.533], [3.002, 8.413, 15.539], [9.587, 2.498, 20.935], [9.166, 2.795, 16.66], [3.452, 5.977, 15.971], [8.122, 9.493, 22.326], [9.592, 9.499, 20.937], [4.339, 2.493, 20.937], [6.808, 9.459, 18.487], [4.548, 2.47, 17.82], [6.866, 5.996, 20.741], [9.59, 5.996, 20.931], [5.748, 6.07, 17.181], [6.53, 2.43, 18.65], [5.503, 7.846, 19.087], [8.514, 0.904, 15.982], [8.121, 2.495, 22.327], [4.34, 9.492, 20.934], [6.867, 9.49, 20.744], [6.83, 4.248, 22.697], [1.58, 7.744, 22.694], [0.553, 0.1, 13.856], [1.616, 5.992, 20.738], [1.483, 5.977, 18.58], [2.946, 4.532, 18.366], [4.341, 5.993, 20.934], [0.204, 0.749, 21.227], [0.307, 0.797, 19.16], [2.848, 0.462, 18.156], [2.741, 7.717, 18.384], [1.447, 9.55, 18.56], [2.712, 2.388, 18.762], [9.272, 7.744, 22.747], [5.739, 0.642, 19.195], [0.207, 7.745, 21.222], [5.459, 7.743, 21.227], [2.871, 5.993, 22.323], [2.87, 2.495, 22.326], [4.02, 7.743, 22.751], [7.248, 5.8, 18.623], [2.872, 9.492, 22.325], [6.864, 2.494, 20.744], [6.827, 0.744, 22.697], [4.431, 7.632, 17.311], [8.768, 5.844, 17.349], [4.15, 0.563, 16.157], [3.345, 1.726, 12.018], [8.938, 4.633, 15.426], [1.596, 10.208, 11.856], [2.02, 6.938, 15.122], [9.008, 7.305, 15.259], [1.461, 2.579, 15.543], [5.372, 9.314, 16.998], [6.052, 3.821, 15.646], [1.21, 2.595, 17.485]]}, "structure_after_r2SCAN": {"cell_angstrom": [10.5, 10.5, 28.0], "elements": "O O O Si O Si Si Si O O O O O O Si O Si Si O O O O O O Si O Si O O Si Si Si O Si O O O Si Si O O O O O O O O Si O O O Si O Si O O O O O O Si O Si O Si O Si O Si O Si O O O O O O O Hf O O O O O O Hf Hf Hf O Hf O Hf O O Hf O O O O O O O O O O Hf O O Hf O O O O Hf O Hf Hf O O O O Hf O Hf O O Hf O O O Hf Hf O O Hf Hf Hf Hf O Hf Hf O O Hf O Ca O Ca O Nb O Nb O O O", "tags": "10100011111111100111100011000101010111110011101110101110000000100111000011211211212212221111122212121121122211221111222221211221111121222221222111111111111", "positions_angstrom": [[6.019, 7.85, 11.557], [4.009, 0.845, 5.844], [10.007, 0.982, 15.266], [4.506, 9.771, 5.959], [3.148, 3.468, 6.311], [2.521, 4.906, 6.908], [3.562, 5.01, 9.88], [8.369, 3.051, 9.117], [8.602, 9.756, 14.03], [10.22, 6.12, 11.087], [10.105, 1.416, 12.515], [1.484, 6.084, 13.155], [2.229, 5.374, 10.696], [8.489, 7.495, 12.512], [4.669, 1.374, 12.18], [4.399, 2.02, 8.204], [7.486, 9.611, 6.15], [5.225, 2.585, 9.5], [4.981, 10.28, 12.422], [0.898, 1.936, 10.36], [0.128, 8.308, 13.883], [7.993, 0.663, 6.009], [10.472, 0.589, 6.393], [8.596, 8.468, 5.736], [5.089, 9.133, 11.299], [7.612, 6.234, 10.385], [9.773, 7.464, 6.292], [3.448, 8.718, 5.248], [9.188, 4.302, 8.421], [2.016, 0.953, 10.922], [3.411, 1.947, 6.906], [8.893, 7.024, 11.05], [0.634, 7.739, 5.402], [10.28, 2.555, 11.413], [2.069, 1.305, 7.564], [2.738, -0.035, 9.828], [3.61, 8.417, 11.18], [8.956, 8.169, 13.901], [1.006, 5.383, 11.774], [6.72, 3.15, 9.056], [2.666, 6.396, 6.2], [0.243, 10.16, 8.789], [9.217, 8.381, 10.189], [4.04, 3.505, 10.102], [0.5, 3.87, 12.0], [9.349, 5.873, 6.219], [5.655, 9.78, 9.91], [2.283, 9.109, 10.646], [1.326, 8.09, 9.88], [8.902, 1.745, 8.287], [5.549, 1.747, 10.866], [9.834, 4.478, 6.932], [4.863, 5.738, 10.522], [5.93, 2.341, 14.797], [8.903, 2.92, 10.634], [1.863, 9.152, 7.088], [10.144, 7.732, 7.868], [6.03, 9.548, 5.377], [9.42, 3.087, 6.127], [0.948, 4.583, 7.081], [9.185, 1.55, 6.687], [3.348, 5.159, 8.265], [6.07, 6.758, 10.338], [7.209, 9.273, 7.713], [2.166, 7.961, 5.973], [4.859, 2.123, 13.586], [10.439, 8.608, 9.171], [7.393, 2.058, 14.211], [1.078, 0.036, 7.449], [4.611, 9.432, 7.556], [5.838, 8.989, 8.511], [5.655, 7.423, 8.899], [5.834, 1.213, 15.996], [7.543, 0.955, 18.028], [0.876, 4.099, 22.367], [2.61, 3.329, 15.379], [-0.405, 7.506, 18.758], [3.314, 0.59, 22.417], [8.764, 7.683, 17.016], [5.003, 4.128, 18.68], [0.911, 2.352, 20.411], [-0.364, 4.202, 18.817], [0.874, 0.598, 22.364], [6.127, 7.593, 22.368], [7.321, 7.617, 18.473], [4.752, 4.093, 20.894], [-0.496, 4.095, 20.892], [7.42, 5.842, 21.992], [-0.109, 3.862, 14.616], [9.108, 2.454, 18.219], [0.302, 6.352, 16.302], [3.894, 4.309, 16.694], [7.427, 3.636, 18.552], [3.317, 4.092, 22.418], [4.752, 0.591, 20.895], [8.565, 0.594, 22.42], [-0.238, 9.083, 16.681], [0.913, 9.343, 20.41], [7.568, 9.348, 16.618], [8.568, 4.093, 22.417], [1.805, 0.907, 14.405], [2.445, 8.426, 15.392], [8.884, 2.346, 20.602], [8.526, 2.604, 16.401], [2.904, 5.966, 15.792], [7.418, 9.341, 21.993], [8.888, 9.347, 20.604], [3.635, 2.341, 20.604], [6.202, 9.349, 18.19], [3.821, 2.329, 17.443], [6.162, 5.844, 20.408], [8.886, 5.844, 20.598], [5.158, 5.984, 16.941], [5.9, 2.225, 18.188], [4.81, 7.781, 18.81], [8.04, 0.694, 15.728], [7.417, 2.343, 21.995], [3.637, 9.34, 20.602], [6.163, 9.338, 20.411], [6.127, 4.096, 22.364], [0.876, 7.592, 22.361], [0.198, -0.052, 13.732], [0.913, 5.84, 20.405], [0.851, 5.819, 18.282], [2.317, 4.411, 18.102], [3.637, 5.841, 20.602], [-0.499, 0.597, 20.894], [-0.316, 0.654, 18.826], [2.221, 0.29, 17.89], [2.08, 7.591, 18.117], [0.818, 9.387, 18.25], [2.087, 2.214, 18.49], [8.568, 7.592, 22.414], [5.057, 0.512, 18.841], [-0.496, 7.593, 20.889], [4.755, 7.591, 20.895], [2.168, 5.841, 21.99], [2.167, 2.343, 21.993], [3.317, 7.591, 22.418], [6.634, 5.604, 18.34], [2.168, 9.34, 21.992], [6.16, 2.342, 20.412], [6.124, 0.592, 22.364], [3.822, 7.542, 17.072], [8.185, 5.688, 17.104], [3.569, 0.367, 15.963], [3.102, 1.643, 11.854], [8.302, 4.517, 15.225], [1.442, 10.056, 11.758], [1.483, 6.931, 14.941], [8.462, 7.163, 15.021], [0.923, 2.562, 15.253], [4.836, 9.159, 16.665], [5.641, 3.728, 15.589], [0.648, 2.5, 17.168]]}, "run_times": ["melt and quench of 2 cells with the learned potential PET-MAD, 64 runs (155 atoms): 2,238 to 5,243 s each on 4 vCPUs (AMD EPYC, Intel Xeon).", "r²SCAN relaxation, 128 runs (155 atoms): 98 to 640 s each on 16 vCPUs (AMD EPYC, Intel Xeon).", "HSE06 single point, 4 runs (155 atoms): 400 to 647 s each on 16 vCPUs (AMD EPYC)."]}